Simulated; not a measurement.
{"formula": "Li4BiSc3S8", "space_group": "R-3m", "property": "band gap", "method": {"name": "HSE06, without phonons or spin–orbit coupling, but for the values that name the coupling", "program": "dft", "known_error": "In our tests on 150 semiconductors to which it gave 1 to 4 eV, HSE06 missed the measured gap by 0.3 eV on average, and was up to about 1 eV too narrow in ionic ones."}, "notes": ["Whether the gap is direct is left open, since the calculated cell is nearly 4 copies of a smaller one, whose bands it folds together.", "The change that spin–orbit coupling makes to the gap is from HSE06 made self-consistent with it."], "structure": {"cell": {"a": 7.554, "c": 18.369}, "sites": [["Li", "3a", 0, 0, 0], ["Li", "9e", 0.5, 0, 0], ["Bi", "3b", 0, 0, 0.5], ["Sc", "9d", 0.5, 0, 0.5], ["S", "6c", 0, 0, 0.2457], ["S", "18h", 0.1581, 0.8419, 0.0849]], "relaxed_in": "r²SCAN", "starting_structure": "a calculated one from the Alexandria database"}, "values": {"band_gap_eV": 2.34, "gap_type": null, "least_direct_gap_eV": null, "band_gap_with_spin_orbit_eV": 2.31}, "ground_state": {"method": "r²SCAN", "program": "dft", "energy_above_hull_meV_per_atom": 21, "band_gap_eV": 1.78, "band_gap_with_spin_orbit_eV": 1.75, "magnetic_order": "none"}, "run_times": {"this_property": ["HSE06 single point with band energies (16 atoms, 3×3×3 k-mesh, bands at 3 k-points): 28 s on 16 vCPUs (Intel Xeon).", "HSE06 single point (16 atoms, 16 k-points): 9 s on 16 vCPUs (Intel Xeon).", "HSE06+SOC single point (16 atoms, 16 k-points): 1.9 min on 16 vCPUs (Intel Xeon).", "Together these used 40 vCPU-minutes."]}}